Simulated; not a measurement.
{"formula": "Pd2SbTe3", "space_group": "P-3m1", "property": "Mössbauer parameters", "of": {"nucleus": "121Sb"}, "method": {"name": "r²SCAN", "program": "dft", "known_error": "In our tests its isomer shifts missed 16 measured ones by 0.5 mm/s on average, and its quadrupole couplings missed 83 measured ones of various elements, three of them Sb's, by 10% in the median."}, "notes": ["The parameters are for atoms at rest. Velocities are for the γ ray of 37.13 keV. The coupling is eQVzz, for the ground level's tabulated quadrupole moment Q of −543 mb (Stone, IAEA, INDC(NDS)-0833, 2021).", "The isomer shift is against InSb, from the density at the nucleus by a straight line that is fitted to the measured shifts of 16 sites. In our tests that line put InSb itself at +0.47 mm/s, and not at zero. How well it ranks similar crystals hasn't been tested.", "Spin–orbit coupling is left out, which can move the gradients at and beside Sb and Te. In our tests it moved some heavy elements' by next to nothing, and Bi's in Bi₂Se₃ by over half."], "values": {"sites": {"Sb": {"isomer_shift_mm_per_s": -2.93, "quadrupole_coupling_mm_per_s": -5.96, "Vzz_1e21_V_per_m2": 13.6, "asymmetry": 0, "Vzz_axis": "along c"}}}, "structure": {"cell": {"a": 8.134, "c": 5.164}, "sites": [["Pd", "1a", 0, 0, 0], ["Pd", "3e", 0.5, 0, 0], ["Sb", "2d", "1/3", "2/3", 0.2816], ["Te", "6i", 0.1716, 0.8284, 0.7393]], "relaxed_in": "r²SCAN", "starting_structure": "a calculated one from the Alexandria database"}, "ground_state": {"method": "r²SCAN", "program": "dft", "energy_above_hull_meV_per_atom": 40, "magnetic_order": "none"}, "notes_on_the_results": {"notes": ["By Löwdin's projections, Sb's valence shell holds 1.83 s and 3.16 p electrons, of which the p orbital along the axis of Vzz holds 0.97 electrons, and the two across it 1.10 each on average. These counts move charge from anions to cations, so they compare only between sites with like neighbours, and to about 0.03 electron. In our tests an imbalance of under 0.2 electron followed the gradient poorly. In a few test crystals an s electron was worth about −19 mm/s of shift, and a p electron +1."]}, "run_times": {"this_property": ["r²SCAN single point with electric field gradients (12 atoms, 832 k-points): 14 s on 16 vCPUs (AMD EPYC).", "r²SCAN single point with electric field gradients (12 atoms, 288 k-points): 23 s on 4 vCPUs (AMD EPYC).", "r²SCAN single point (12 atoms, 288 k-points): 41 s on 4 vCPUs (AMD EPYC).", "Together these used 8.0 vCPU-minutes."]}}